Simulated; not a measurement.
{"formula": "IF3", "space_group": "Pnma", "property": "orbital make-up of the electronic states", "method": {"name": "r²SCAN+rVV10, with Löwdin's projections of the states", "program": "our DFT code", "known_error": "In our tests on 61 crystals, our DFT code and VASP agreed within 0.05 eV on a centre and 1 point on a share nine times in ten, but another choice of orbitals often changes a share by 10 to 60% of itself, and typically moves a centre by 0.1 eV, or by 0.3 for an early metal's d and 0.7 for a metal's p."}, "notes": ["Our DFT code projects the states on free atoms' orbitals, made orthogonal by Löwdin's method, and our own script averages over energy, so counts and shares are approximate.", "A shell's centre is the mean energy of the middle 80% of its filled states, over all its element's atoms, and its marks are the means around their 10% and 90% points. Its count includes its share of the bonds, so a formally empty shell has one too.", "What a shell has below the lowest energy that is counted, as in the 2s bands of N, O and F, is left out, so its count can be short.", "Energies are from the valence-band top, and states are counted down to −12 eV. A shell may have gaps between its marks, so its centre is a mean and needn't be a level. Weight in a distant band can pull a mark far out, and the centre too.", "The shares of the highest filled and the lowest empty state are means over any states that are degenerate with them. Those within 0.3 eV can differ, since a flatter band nearby can outweigh that state.", "The rest of the states lies in shells that aren't named, such as most elements' outer s, or in no orbital, as between the atoms.", "These states are calculated without spin–orbit coupling, which would split I 5p.", "The remaining notes are on the crystal's structure and ground state.", "In a crystal of molecules, the gap in r²SCAN+rVV10 was typically 35 to 45% narrower than by G₀W₀ in our tests."], "values": {"filled_shells": {"I 5p": {"electrons_per_atom": 3.0, "centre_eV": -3.35, "lower_mark_eV": -7.2, "upper_mark_eV": -0.3}, "F 2p": {"electrons_per_atom": 5.4, "centre_eV": -4.38, "lower_mark_eV": -6.8, "upper_mark_eV": -3.0}}, "shares_within_0.3_eV_of_the_valence_band_top_percent": {"I 5p": 71, "F 2p": 28, "the rest": 2}, "shares_within_0.3_eV_of_the_conduction_band_bottom_percent": {"I 5p": 64, "F 2p": 24, "the rest": 12}, "shares_of_the_highest_filled_state_percent": {"I 5p": 69, "F 2p": 30, "the rest": 1}, "shares_of_the_lowest_empty_state_percent": {"I 5p": 65, "F 2p": 23, "the rest": 12}}, "structure": {"cell": {"a": 8.586, "b": 6.608, "c": 4.612}, "sites": [["I", "4c", 0.1876, 0.25, -0.0073], ["F", "4c", 0.0662, 0.25, 0.3335], ["F", "8d", 0.1672, 0.548, 0.0617]], "relaxed_in": "r²SCAN+rVV10", "starting_structure": "a calculated one from the Materials Project"}, "ground_state": {"method": "r²SCAN+rVV10", "program": "our DFT code", "energy_above_hull_meV_per_atom": 101, "magnetic_order": "none"}, "run_times": {"this_property": ["Our DFT code, r²SCAN+rVV10 single point with density of states (16 atoms, 72 k-points, 756-point k-mesh for the density of states): 30 s on 16 vCPUs (Intel Xeon)."]}}